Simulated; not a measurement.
{"formula": "Mn4AuGaC2", "space_group": "P-6m2", "property": "relaxed structure and formation energy", "method": {"name": "r²SCAN", "program": "dft", "known_error": "On magnetic metals in our tests, it missed measured formation enthalpies by 0.08 eV per atom and volumes by 2% on average. Its competing phases and elements may have used any of our builds. Put on one zero, their energies agreed within 0.13 meV per atom in nine of ten, but about one magnetic run in fifty ended in another state."}, "notes": ["A learned potential took the relaxation's first steps, and DFT finished it. No distortion of lower symmetry was looked for, except any that an order of spins or orbitals brings, so the crystal may be unstable against one.", "The values with spin–orbit coupling rest on a further run, with no atom moved and the spins started along c. All the others leave it out.", "The hull is built from a list of measured and predicted phases of these elements, in the same method. Most of those were relaxed by a learned potential and then loosely by DFT, which in a few left the potential's cell as it was.", "In our tests the cohesive energies of 22 transition metals missed by 0.4 eV per atom on average, and a compound carries its elements' errors in proportion.", "The states at the Fermi level are averaged over about 0.1 eV.", "A label such as Mn1 counts that element's sites, in the structure's order.", "Our list of phases has no other structure of this formula, so none was compared.", "r²SCAN can give a metal moments that are too large, or that the real one lacks, and can choose the wrong order."], "structure": {"cell": {"a": 2.92, "c": 12.78}, "sites": [["Mn", "2g", 0, 0, 0.3395], ["Mn", "2h", "1/3", "2/3", 0.1736], ["Au", "1a", 0, 0, 0], ["Ga", "1d", "1/3", "2/3", 0.5], ["C", "2i", "2/3", "1/3", 0.2563]], "relaxed_in": "r²SCAN", "before_relaxation": {"source": "a calculated one from the Open Quantum Materials Database", "space_group": "P-6m2", "cell": {"a": 2.909, "c": 12.669}, "sites": [["Mn", "2g", 0, 0, 0.3403], ["Mn", "2h", "1/3", "2/3", 0.1771], ["Au", "1a", 0, 0, 0], ["Ga", "1d", "1/3", "2/3", 0.5], ["C", "2i", "2/3", "1/3", 0.2573]]}}, "values": {"formation_energy_eV_per_atom": -0.144, "energy_above_hull_meV_per_atom": 72, "cohesive_energy_eV_per_atom": 4.44, "band_gap_eV": 0.0, "states_at_fermi_level_per_eV_per_atom": 0.14, "unenhanced_sommerfeld_coefficient_mJ_per_K2_per_mol_of_atoms": 0.34, "density_g_per_cm3": 8.98, "volume_Å3_per_atom": 11.79, "magnetic_order": "antiferromagnetic", "kind_of_order_is_decided_in_this_method": true, "net_moment_μB_per_formula_unit": 0.0, "formation_energy_with_spin_orbit_eV_per_atom": -0.148, "band_gap_with_spin_orbit_eV": 0.0, "states_at_fermi_level_with_spin_orbit_per_eV_per_atom": 0.15, "dimensions_of_bonding": 3, "is_polar": false, "nearest_neighbours_Å": {"Mn–C": 1.99, "Mn–Ga": 2.66, "Mn–Au": 2.79}, "neighbours": {"Mn1": "3 C at 1.99 Å, 3 Ga at 2.66 Å and 9 Mn (3 at 2.71 and 6 at 2.92 Å)", "Mn2": "3 C at 1.99 Å, 9 Mn (3 at 2.71 and 6 at 2.92 Å) and 3 Au at 2.79 Å", "Au": "6 Mn at 2.79 Å and 6 Au at 2.92 Å [anticuboctahedron]", "Ga": "6 Mn at 2.66 Å and 6 Ga at 2.92 Å [anticuboctahedron]", "C": "6 Mn at 1.99 Å [CMn₆ octahedron, angles 86 to 94°]"}, "lowest_mixture_of_other_formulas": [{"formula": "Mn2GaC", "space_group": "P6_3/mmc", "share_of_atoms": 0.5, "formation_energy_eV_per_atom": -0.173, "structure_is_by_analogy": true}, {"formula": "Mn2Au", "space_group": "I4/mmm", "share_of_atoms": 0.375, "formation_energy_eV_per_atom": -0.344, "structure_is_from": "the Materials Project"}, {"formula": "C", "share_of_atoms": 0.125}], "energy_above_that_mixture_meV_per_atom": 72}, "notes_on_the_results": {"notes": ["Through its 3 C, each Mn shares edges with 3 Mn, and corners with 9 Mn (Mn–C–Mn 94 to 180°). That count leaves out Au and Ga.", "The formation energy is relative to antiferromagnetic δ-Mn (lower in r²SCAN than its usual form), fcc Au, α-Ga and graphite.", "It has no gap, as the valence and conduction bands overlap, by at least 0.40 eV.", "With spin–orbit coupling it has no gap, as the valence and conduction bands overlap by at least 0.38 eV. Without it there is none, as they overlap by at least 0.40 eV. The two overlaps come from different k-points, so a change in them needn't all be the coupling's."]}, "run_times": {"relaxation_and_ground_state": ["The learned potential PET-OMat, first guess at the structure, which DFT may not use (8 atoms): 9 s on 4 vCPUs (AMD EPYC).", "r²SCAN single point, 15 runs (8 atoms): from 10 s (588 k-points, light settings) to 39 s (1,156 k-points, spin-polarised) on 4 vCPUs (AMD EPYC), summing to 5.1 min.", "r²SCAN single point, 14 runs (spin-polarised): from 8 s (8 atoms, 1,156 k-points) to 28 s (16 atoms, 392 k-points, light settings) on 16 vCPUs (AMD EPYC), summing to 4.6 min.", "r²SCAN relaxation, 8 runs (spin-polarised): from 15 s (8 atoms, 507 k-points, 6 steps) to 62 s (16 atoms, 216 k-points, 8 steps) on 16 vCPUs, summing to 3.4 min.", "r²SCAN single point with band energies, 4 runs (8 atoms, 1,156 k-points, spin-polarised): from 14 s (bands at 21 k-points) to 37 s (bands at 933 k-points) on 16 vCPUs (AMD EPYC), summing to 97 s.", "r²SCAN single point with density of states (8 atoms, 300 k-points, 2,400-point k-mesh for the density of states, spin-polarised): 15 s on 16 vCPUs (AMD EPYC).", "r²SCAN+SOC single point with density of states (8 atoms, 300 k-points, 2,400-point k-mesh for the density of states): 19 s on 16 vCPUs (AMD EPYC).", "r²SCAN+SOC single point with band energies (8 atoms, 300 k-points, bands at 12 k-points): 10 s on 16 vCPUs (AMD EPYC).", "Together these used 3.1 vCPU-hours."]}}